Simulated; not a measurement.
{"material": "amorphous SiO₂/largely crystalline HfO₂ with an oxide layer of 50% Lu and 50% Mo", "family": "dipole layers between amorphous silica and largely crystalline hafnia", "design": {"dopant": "Lu", "codopant": "Mo", "share": 50}, "added_cations_1e14_per_cm2": {"Lu": 3.63, "Mo": 3.63}, "method": "Learned potentials made this structure. NEP89 quenched the two films, and PET-MAD relaxed them, and then, with every mass set to 25 u, melted the middle of the stack at 5000 K, held it at 3200 K for 4.5 ps, cooled it to 1400 K in 9 ps and then to 100 K, and relaxed it. r²SCAN at 500 eV (PAW, Γ point, dipole correction) then relaxed it for up to 12 steps, towards 0.12 eV/Å. Atoms tagged 0 stayed where the potentials put them, and those tagged 2 moved as one body. The undoped stacks' and crystalline oxides' values were calculated beforehand in the DFT code, with the same PAW files. A threshold shift is the vacuum step of a blank, which is the same stack with a layer of HfO₂, less this stack's.", "check_against_measurements": "This method missed its check: for six elements, differences between mean shifts were 0.32 V off, where 0.25 was allowed and predicting no change gives 0.44. That supports a large change's direction, and not its size. The other quantities are unchecked. No measured shift was compared for Lu. No measured shift was compared for Mo.", "limits": "There is no silicon channel, gate metal or fixed charge, and the layer was put at the interface by hand. The potentials have no explicit long-range electrostatics. PET-MAD's energies favour large dipoles more than r²SCAN's do, so it probably exaggerates differences between layers. The slab's free faces can set its gap. The melt's height is fixed by an assumed volume for each oxide, which the added thickness mostly repeats.", "note": "This is one small glass. Its step scatters from glass to glass by 0.6 to 1.2 V, depending on the layer, so only the mean of many is a prediction. A state's shares are as the DFT code divides it among the atoms, and another division would give other shares.", "zero_of_the_shifts": "The blank only adds HfO₂ to HfO₂, which should shift nothing, yet its vacuum step lies 0.26 ± 0.05 V from that of the stack with no layer, for an unknown cause. So the zero of these shifts is unsure by about that much, and those from the blank were mostly more negative than the measured ones. This layer's mean shift is negative from the blank and positive from the stack with no layer, so the calculation doesn't show which way it moves a threshold.", "threshold_shift_of_all_cells_V": {"mean": -0.122, "standard_error": 0.081, "cells": 127, "mean_from_the_stack_with_no_layer": 0.147}, "r2SCAN": {"vacuum_step_hafnia_less_silica_eV": -0.972, "slab_gap_eV": 2.027, "highest_filled_state_shares": {"O": 0.94, "Si": 0.0, "Hf": 0.05, "Mo": 0.0, "Lu": 0.0}, "lowest_empty_state_shares": {"O": 0.4, "Si": 0.03, "Hf": 0.01, "Mo": 0.56, "Lu": 0.0}, "threshold_shift_V": -0.853, "largest_force_left_eV_per_angstrom": 0.222, "dopants": {"Lu": {"effective_coordination_number": 5.63, "oxygen_bond_angstrom": 2.219, "share_of_its_oxygens_on_Si": 0.39, "share_of_its_oxygens_on_Hf": 0.28}, "Mo": {"effective_coordination_number": 3.97, "oxygen_bond_angstrom": 1.784, "share_of_its_oxygens_on_Si": 0.18, "share_of_its_oxygens_on_Hf": 0.41}}, "Si_O_Si_bridges": 44, "oxygens_on_one_Si": 8, "O_O_bonds": 0}, "structure_from_the_learned_potentials": {"cell_angstrom": [10.5, 10.5, 30.0], "elements": "O Si O O O O O O Si Si O O O Si O O O Si O O Si O O O Si Si O Si Si Si Si O O O O O O Si Si O Si O Si O O O O O Si Si O O O Si O O O Si O O Si O Si O O Si Si O O O O O Hf O O O Hf O O O O O O O O O Hf O Hf O O O O O O O Hf O O O O O Hf O Hf O O O Hf O Hf Hf Hf O O O Hf O Hf Hf O O O Hf Hf O Hf O Hf O O Hf O O O Hf O Hf Hf Hf O Hf O O O O Mo O Lu O O O O Mo O O Mo O Mo Lu O Lu Lu O O O O O O O", "tags": "11000011000111110101000110110001100010001001010111000100100101010110100021211122221122221212212211122111121222221212111121122122212211111212211111111111111111111111111111", "positions_angstrom": [[0.896, 5.056, 11.147], [0.722, 1.264, 9.342], [7.84, 9.416, 5.758], [8.157, 5.403, 7.548], [1.144, 0.239, 6.005], [3.814, 4.537, 5.746], [5.955, 8.422, 10.394], [6.953, 0.731, 9.672], [5.002, 1.686, 6.28], [2.759, 5.348, 6.708], [5.724, 2.92, 5.535], [1.553, 2.64, 12.269], [4.695, 0.039, 10.426], [4.884, 0.362, 12.053], [4.821, 4.322, 12.5], [3.577, 7.565, 11.974], [7.448, 3.324, 9.056], [9.766, 5.13, 11.402], [1.737, 1.59, 8.127], [3.367, 0.717, 12.509], [8.158, 5.497, 5.92], [0.932, 2.723, 5.807], [3.029, 6.828, 6.127], [9.113, 5.074, 9.918], [9.92, 8.177, 11.894], [9.995, 9.21, 8.81], [9.888, 8.615, 10.315], [1.508, 3.6, 10.938], [6.322, 9.556, 6.324], [4.019, 7.942, 6.742], [8.679, 4.283, 8.598], [5.086, 5.444, 10.145], [0.983, 8.325, 12.528], [1.177, 5.092, 6.607], [6.14, 9.698, 7.942], [0.122, 8.522, 5.762], [0.732, 0.537, 13.143], [4.744, 5.787, 8.604], [5.435, 4.437, 5.989], [9.903, 0.354, 8.86], [2.373, 7.673, 13.137], [5.652, 0.36, 5.664], [0.051, 3.935, 6.385], [1.8, 6.125, 13.547], [9.838, 3.474, 7.78], [5.383, 2.781, 10.346], [8.956, 8.503, 7.798], [1.513, 0.52, 10.575], [1.839, 0.997, 12.103], [6.332, 2.169, 9.172], [4.578, 7.365, 8.179], [5.369, 8.294, 5.91], [9.338, 4.465, 5.431], [5.163, 8.022, 11.813], [8.583, 6.984, 5.52], [2.973, 9.179, 6.652], [0.498, 2.758, 9.97], [1.333, 9.26, 6.609], [5.412, 1.902, 7.826], [3.056, 3.758, 10.558], [9.041, 8.372, 6.176], [5.297, 9.357, 12.72], [1.845, 1.586, 6.507], [6.047, 6.884, 12.634], [5.596, 4.886, 7.551], [4.59, 4.052, 10.884], [5.953, 9.904, 9.559], [3.397, 1.702, 6.098], [8.993, 9.054, 12.868], [3.217, 5.222, 8.291], [0.969, 8.95, 8.165], [6.674, 5.241, 5.29], [6.435, 7.798, 24.283], [6.798, 3.806, 17.441], [10.392, 6.06, 24.657], [1.009, 6.133, 20.415], [9.291, 7.66, 16.792], [9.37, 2.543, 21.112], [2.334, 9.556, 24.704], [5.138, 9.547, 24.653], [2.652, 4.3, 22.88], [10.433, 4.311, 22.693], [5.562, 0.125, 15.424], [5.252, 5.626, 15.309], [2.334, 6.05, 24.698], [7.908, 0.801, 22.892], [6.434, 0.799, 24.28], [7.58, 9.552, 24.71], [10.469, 4.41, 20.53], [10.439, 0.802, 22.696], [9.901, 6.066, 15.548], [10.384, 2.563, 24.647], [2.658, 0.801, 22.889], [6.258, 8.412, 19.922], [5.189, 7.792, 22.695], [7.911, 7.805, 22.899], [2.628, 10.144, 19.39], [6.44, 1.101, 17.784], [3.981, 2.187, 16.72], [5.181, 4.297, 22.687], [2.328, 2.555, 24.699], [1.686, 1.11, 18.364], [5.643, 1.06, 20.572], [9.045, 9.248, 21.113], [5.865, 5.49, 17.607], [10.441, 7.817, 22.704], [0.642, 0.994, 15.796], [7.905, 4.307, 22.887], [3.772, 6.05, 23.17], [7.575, 2.552, 24.698], [9.023, 6.055, 23.183], [1.184, 4.304, 24.276], [2.894, 2.826, 18.736], [5.187, 0.794, 22.692], [3.992, 9.614, 20.844], [5.137, 6.043, 24.649], [4.414, 7.643, 19.894], [9.63, 1.254, 18.597], [0.201, 7.891, 20.565], [7.747, 7.189, 19.68], [5.133, 2.55, 24.646], [2.15, 5.83, 16.319], [3.731, 9.835, 17.423], [1.19, 7.805, 24.287], [1.185, 0.804, 24.281], [4.001, 6.058, 21.03], [3.774, 9.551, 23.175], [7.58, 6.048, 24.708], [9.018, 2.556, 23.173], [7.55, 0.728, 20.084], [10.39, 9.563, 24.668], [3.768, 2.551, 23.169], [4.09, 2.595, 21.058], [6.476, 2.924, 20.164], [9.536, 7.917, 18.828], [7.915, 2.693, 18.64], [9.159, 4.178, 19.064], [6.43, 4.3, 24.275], [9.572, 0.617, 20.536], [9.027, 9.556, 23.187], [2.659, 7.803, 22.892], [5.082, 4.339, 20.595], [1.555, 3.351, 20.038], [9.014, 6.297, 21.024], [8.803, 0.936, 14.311], [8.48, 8.947, 15.616], [1.013, 5.463, 15.071], [4.199, 1.124, 19.11], [10.072, 2.404, 13.638], [2.482, 8.19, 19.073], [4.498, 7.043, 17.927], [0.876, 9.906, 20.362], [7.527, 6.746, 17.614], [4.927, 0.734, 16.953], [4.286, 4.301, 18.701], [0.84, 3.766, 14.784], [0.282, 1.987, 17.201], [9.496, 6.61, 12.007], [5.84, 5.358, 13.674], [7.184, 10.25, 13.963], [0.607, 8.429, 16.333], [2.785, 7.998, 16.737], [10.284, 9.774, 14.623], [2.849, 8.271, 14.53], [7.335, 4.668, 13.894], [6.322, 5.712, 19.64], [9.387, 3.907, 12.353], [1.426, 3.366, 17.32], [6.103, 1.16, 12.663], [9.271, 2.738, 16.699]]}, "structure_after_r2SCAN": {"cell_angstrom": [10.5, 10.5, 30.0], "elements": "O Si O O O O O O Si Si O O O Si O O O Si O O Si O O O Si Si O Si Si Si Si O O O O O O Si Si O Si O Si O O O O O Si Si O O O Si O O O Si O O Si O Si O O Si Si O O O O O Hf O O O Hf O O O O O O O O O Hf O Hf O O O O O O O Hf O O O O O Hf O Hf O O O Hf O Hf Hf Hf O O O Hf O Hf Hf O O O Hf Hf O Hf O Hf O O Hf O O O Hf O Hf Hf Hf O Hf O O O O Mo O Lu O O O O Mo O O Mo O Mo Lu O Lu Lu O O O O O O O", "tags": "11000011000111110101000110110001100010001001010111000100100101010110100021211122221122221212212211122111121222221212111121122122212211111212211111111111111111111111111111", "positions_angstrom": [[0.884, 5.099, 11.074], [0.708, 1.277, 9.336], [7.84, 9.416, 5.758], [8.157, 5.403, 7.548], [1.144, 0.239, 6.005], [3.814, 4.537, 5.746], [5.996, 8.462, 10.347], [6.957, 0.744, 9.664], [5.002, 1.686, 6.28], [2.759, 5.348, 6.708], [5.724, 2.92, 5.535], [1.563, 2.695, 12.194], [4.661, 0.041, 10.356], [4.858, 0.39, 11.981], [4.733, 4.333, 12.462], [3.576, 7.612, 11.825], [7.448, 3.324, 9.056], [9.764, 5.188, 11.377], [1.737, 1.59, 8.127], [3.37, 0.787, 12.459], [8.158, 5.497, 5.92], [0.932, 2.723, 5.807], [3.029, 6.828, 6.127], [9.094, 5.104, 9.901], [9.909, 8.213, 11.834], [9.995, 9.21, 8.81], [9.828, 8.586, 10.26], [1.483, 3.637, 10.872], [6.322, 9.556, 6.324], [4.019, 7.942, 6.742], [8.679, 4.283, 8.598], [5.084, 5.44, 10.135], [0.99, 8.382, 12.318], [1.177, 5.092, 6.607], [6.14, 9.698, 7.942], [0.122, 8.522, 5.762], [0.743, 0.612, 13.114], [4.744, 5.787, 8.604], [5.435, 4.437, 5.989], [9.903, 0.354, 8.86], [2.355, 7.771, 12.972], [5.652, 0.36, 5.664], [0.051, 3.935, 6.385], [1.857, 6.246, 13.433], [9.838, 3.474, 7.78], [5.364, 2.789, 10.326], [8.956, 8.503, 7.798], [1.507, 0.543, 10.556], [1.837, 1.065, 12.071], [6.328, 2.177, 9.172], [4.578, 7.365, 8.179], [5.369, 8.294, 5.91], [9.338, 4.465, 5.431], [5.152, 8.069, 11.723], [8.583, 6.984, 5.52], [2.973, 9.179, 6.652], [0.46, 2.777, 9.932], [1.333, 9.26, 6.609], [5.412, 1.902, 7.826], [3.028, 3.762, 10.452], [9.041, 8.372, 6.176], [5.258, 9.383, 12.654], [1.845, 1.586, 6.507], [6.054, 6.913, 12.497], [5.596, 4.886, 7.551], [4.544, 4.048, 10.846], [5.956, 9.931, 9.539], [3.397, 1.702, 6.098], [9.008, 9.147, 12.761], [3.217, 5.222, 8.291], [0.969, 8.95, 8.165], [6.674, 5.241, 5.29], [6.018, 8.237, 23.774], [6.613, 4.315, 17.26], [9.974, 6.499, 24.147], [0.713, 6.545, 19.914], [9.194, 7.662, 16.5], [8.934, 2.98, 20.542], [1.916, 9.995, 24.194], [4.721, 9.986, 24.144], [2.234, 4.739, 22.37], [10.015, 4.75, 22.184], [5.479, 0.292, 15.21], [5.149, 5.888, 15.12], [1.916, 6.489, 24.188], [7.49, 1.24, 22.383], [6.016, 1.238, 23.77], [7.162, 9.991, 24.2], [10.139, 4.879, 20.044], [10.021, 1.242, 22.187], [10.083, 6.075, 15.386], [9.966, 3.002, 24.138], [2.24, 1.24, 22.379], [5.958, 9.08, 19.535], [4.771, 8.232, 22.185], [7.493, 8.244, 22.389], [2.387, 10.568, 18.924], [6.249, 1.675, 17.374], [3.845, 2.506, 16.138], [4.764, 4.736, 22.178], [1.91, 2.994, 24.189], [1.467, 1.653, 18.118], [5.375, 1.421, 20.141], [8.701, 9.643, 20.556], [5.621, 5.968, 17.272], [10.023, 8.256, 22.194], [0.565, 1.26, 15.688], [7.487, 4.746, 22.377], [3.354, 6.489, 22.661], [7.157, 2.991, 24.189], [8.605, 6.494, 22.673], [0.766, 4.743, 23.767], [2.63, 3.283, 18.539], [4.77, 1.233, 22.182], [3.656, 10.089, 20.453], [4.719, 6.482, 24.139], [4.193, 8.101, 19.6], [9.324, 1.756, 18.08], [0.02, 8.329, 20.092], [7.488, 7.851, 19.345], [4.715, 2.99, 24.136], [2.416, 6.088, 16.117], [3.422, 10.25, 17.058], [0.772, 8.244, 23.777], [0.767, 1.243, 23.772], [3.594, 6.455, 20.575], [3.356, 9.99, 22.666], [7.162, 6.488, 24.198], [8.6, 2.995, 22.664], [7.285, 1.142, 19.61], [9.972, 10.002, 24.158], [3.351, 2.99, 22.659], [3.69, 3.07, 20.51], [6.189, 3.33, 19.931], [9.345, 8.303, 18.428], [7.611, 3.112, 18.451], [9.069, 4.519, 18.428], [6.012, 4.739, 23.766], [9.317, 1.023, 20.039], [8.609, 9.995, 22.678], [2.241, 8.242, 22.382], [4.822, 4.841, 20.148], [1.234, 3.797, 19.762], [8.678, 6.687, 20.543], [8.758, 1.0, 14.214], [8.37, 8.932, 15.341], [1.228, 5.482, 14.989], [4.023, 1.518, 18.648], [10.069, 2.537, 13.682], [2.198, 8.578, 18.793], [4.327, 7.548, 17.649], [0.58, 10.365, 19.884], [7.307, 7.157, 17.355], [4.748, 1.115, 16.595], [4.067, 4.735, 18.275], [1.25, 3.827, 14.489], [0.048, 2.494, 16.83], [9.478, 6.655, 11.993], [5.785, 5.422, 13.541], [7.167, 10.295, 13.848], [0.472, 8.588, 16.135], [2.631, 8.31, 16.458], [10.226, 9.92, 14.532], [2.803, 8.516, 14.299], [7.263, 4.729, 13.838], [5.98, 6.367, 19.408], [9.382, 3.99, 12.344], [1.213, 3.892, 17.038], [6.106, 1.187, 12.514], [9.381, 3.247, 15.759]]}, "run_times": ["melt and quench of 2 cells with the learned potential PET-MAD, 64 runs (170 atoms): 2,502 to 6,261 s each on 4 vCPUs (AMD EPYC, Intel Xeon).", "r²SCAN relaxation, 128 runs (170 atoms): 121 to 1,230 s each on 16 vCPUs (AMD EPYC, Intel Xeon).", "HSE06 single point, 4 runs (170 atoms): 420 to 879 s each on 16 vCPUs (AMD EPYC)."]}